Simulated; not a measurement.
{"formula": "MgF2", "space_group": "I4_1/amd", "property": "electric field gradients and quadrupole couplings", "method": {"name": "r²SCAN", "program": "dft", "known_error": "In our tests on 74 crystals, 83 quadrupole couplings of various elements lay typically 10% from the measured ones, and within 25% four times in five, though small ones can be far off."}, "notes": ["The gradients are for atoms at rest. Vzz is the tensor's principal value of largest size. A coupling is the size of eQVzz/h, for the isotope's tabulated quadrupole moment Q (Stone, IAEA, INDC(NDS)-0833, 2021).", "The remaining notes are on the crystal's structure and ground state.", "The gap of a halide in r²SCAN is typically 25 to 35% too narrow, by our tests."], "values": {"sites": {"Mg": {"Vzz_1e21_V_per_m2": 0.26, "asymmetry": 0.0, "Vzz_axis": "along c (towards a neighbouring F)", "isotope": "25Mg", "quadrupole_coupling_size_MHz": 1.25, "highest_NQR_line_MHz": 0.374}, "F": {"Vzz_1e21_V_per_m2": -4.23, "asymmetry": 0.59}}}, "measured": ["Measured on MgF2 (P42/mnm): field gradient asymmetry 0.32 (for Mg, at the Mg site, by nuclear magnetic resonance, on a powder).", "Measured on MgF2 (P42/mnm): quadrupole coupling 3.51 MHz (for Mg, for ²⁵Mg, by nuclear magnetic resonance, on a powder)."], "structure": {"origin_choice": 2, "cell": {"a": 3.879, "c": 9.546}, "sites": [["Mg", "4a", 0, 0.75, 0.125], ["F", "8e", 0, 0.25, 0.0861]], "relaxed_in": "r²SCAN", "starting_structure": "a calculated one from the Alexandria database"}, "ground_state": {"method": "r²SCAN", "program": "dft", "energy_above_hull_meV_per_atom": 41, "magnetic_order": "none"}, "notes_on_the_results": {"notes": ["The remaining notes are on the crystal's structure and ground state.", "The crystal lies 41 meV per atom above another structure of this formula, one from the Materials Project in space group P4_2/mnm."]}, "run_times": {"this_property": ["r²SCAN single point with electric field gradients (6 atoms, 512 k-points): 3 s on 4 vCPUs (AMD EPYC)."]}}